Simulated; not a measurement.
{"formula": "MgAl2SnO6", "space_group": "R3", "property": "Bader charges", "method": {"name": "r²SCAN, with Bader's analysis of the density", "program": "our DFT code", "known_error": "In our tests on over 100 crystals, our DFT code's and VASP's mean charges of an element differed by 0.01 e in the median, and by about 0.3 e at most, in perchlorates, where our DFT code's match a calculation with all the electrons."}, "notes": ["Sites are numbered by element in the order of the structure's list, and are given only where an element's atoms differ by 0.05 e or more.", "A Bader charge is not an oxidation state: in a salt it's usually smaller, and in an alloy it also counts how the atoms share the space.", "Our own script averages the atoms' charges, and gives any maximum of the density on a bond between two like atoms of a non-metal or metalloid to those atoms.", "The values leave out spin–orbit coupling.", "The remaining notes are on the crystal's structure and ground state.", "The gap in r²SCAN is typically 20 to 30% too narrow, by our tests."], "structure": {"cell": {"a": 5.011, "c": 13.394}, "sites": [["Mg", "3a", 0, 0, 0], ["Al", "3a", 0, 0, 0.2129], ["Al", "3a", 0, 0, 0.7097], ["Sn", "3a", 0, 0, 0.5016], ["O", "9b", 0.049, 0.3479, 0.7794], ["O", "9b", 0.0532, 0.704, 0.279]], "relaxed_in": "r²SCAN", "starting_structure": "a calculated one from the Alexandria database"}, "values": {"mean_charges_e": {"Mg": 1.76, "Al": 2.59, "Sn": 2.55, "O": -1.58}, "charges_of_unlike_sites_e": {"O1": -1.55, "O2": -1.61}, "mean_basin_volumes_Å3": {"Mg": 4.6, "Al": 3.3, "Sn": 9.9, "O": 12.7}}, "ground_state": {"method": "r²SCAN", "program": "our DFT code", "energy_above_hull_meV_per_atom": 69, "magnetic_order": "none"}, "run_times": {"this_property": ["Our DFT code, r²SCAN single point with Bader charges (10 atoms, 432 k-points): 15 s on 4 vCPUs (AMD EPYC)."]}}